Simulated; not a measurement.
{"series": "Capture at the (+3/+2) level of N_O in bixbyite In₂O₃, alone and with a neighbouring defect", "what_changes": "the neighbour", "about": "These values are gathered from the members' own records, and the series may have further members that aren't given here. A pair of members is compared in the methods that have both. The methods disagree on it if two put it in opposite orders, each by more than any stated margin, and it's otherwise too close to tell if one is within that margin. Signs are counted likewise. A percentage is null where the mean size is within the margin. Agreement between methods doesn't show that they're right.", "quantities": [{"quantity": "the level above the valence band, in eV", "methods_and_checks": ["DFT, in supercells of 120 to 224 sites, with the screened hybrid HSE06, r²SCAN with 1/ε∞ of exact exchange (DD-r²SCAN), the middle-range hybrid HISS and plain r²SCAN. Each has its own band edges and its own curves, along the line between the two charges' minima. A small v is a vacancy. HSE06's levels passed their lab check, missing 55 measured ones, mostly in Si, Ge and GaN, by 0.13 eV on average (10% of the gap), while HISS's and r²SCAN's failed it. HSE06's differences within a host missed by 0.14 eV, nearly their own mean size, its only three in oxides were about 0.4 eV too shallow, and no gate oxide or silicon nitride was checked."], "members": [{"member": "N_O", "HSE06": 1.27, "DD-r²SCAN": 1.79, "HISS": 1.79, "r²SCAN": 0.48}, {"member": "N_O–v_In", "note": "It lies on site 2 of In's 2 kinds (6 O at a mean 2.19 Å in the crystal). +3 is never the stable charge. Its own record has further notes. In N_O–v_In(+3), N has left its site. In N_O–v_In(+2), N has left its site. It's outside the gap in r²SCAN.", "HSE06": 0.26, "DD-r²SCAN": 0.84, "HISS": 0.8, "r²SCAN": -0.33}, {"member": "N_O–N_O", "HSE06": 1.7, "DD-r²SCAN": 2.09, "HISS": 2.21, "r²SCAN": 0.86}, {"member": "F_O–N_O", "note": "Its own record has further notes.", "HSE06": 1.08, "DD-r²SCAN": 1.61, "HISS": 1.69, "r²SCAN": 0.28}, {"member": "N_O–Ti_In", "note": "It lies on site 2 of In's 2 kinds (6 O at a mean 2.19 Å in the crystal).", "HSE06": 1.11, "DD-r²SCAN": 1.62, "HISS": 1.67, "r²SCAN": 0.31}, {"member": "Ga_In–N_O", "note": "It lies on site 2 of In's 2 kinds (6 O at a mean 2.19 Å in the crystal). Its own record has further notes. In Ga_In–N_O(+3), N has left its site. In Ga_In–N_O(+2), N has left its site.", "HSE06": 1.21, "DD-r²SCAN": 1.71, "HISS": 1.7}, {"member": "Ge_In–N_O", "note": "It lies on site 2 of In's 2 kinds (6 O at a mean 2.19 Å in the crystal). Its own record has further notes. In Ge_In–N_O(+3), N has left its site. In Ge_In–N_O(+2), N has left its site.", "HSE06": 1.58, "DD-r²SCAN": 2.14, "HISS": 2.21, "r²SCAN": 0.75}, {"member": "N_O–Zr_In", "note": "It lies on site 2 of In's 2 kinds (6 O at a mean 2.19 Å in the crystal). Its own record has further notes.", "HSE06": 0.9, "DD-r²SCAN": 1.4, "HISS": 1.45}, {"member": "Mo_In–N_O", "note": "It lies on site 2 of In's 2 kinds (6 O at a mean 2.19 Å in the crystal). +3 is never the stable charge. Its own record has further notes. It's outside the gap in r²SCAN.", "HSE06": 0.07, "DD-r²SCAN": 0.56, "r²SCAN": -0.54}, {"member": "N_O–Sn_In", "note": "It lies on site 2 of In's 2 kinds (6 O at a mean 2.19 Å in the crystal). Its own record has further notes.", "HSE06": 1.15, "DD-r²SCAN": 1.67, "HISS": 1.73, "r²SCAN": 0.38}, {"member": "Hf_In–N_O", "note": "It lies on site 2 of In's 2 kinds (6 O at a mean 2.19 Å in the crystal). Its own record has further notes.", "HSE06": 0.89, "DD-r²SCAN": 1.4, "HISS": 1.45}, {"member": "N_O–W_In", "note": "It lies on site 2 of In's 2 kinds (6 O at a mean 2.19 Å in the crystal). +3 is never the stable charge. Its own record has further notes. It's outside the gap in r²SCAN.", "HSE06": 0.26, "DD-r²SCAN": 0.78, "HISS": 0.77, "r²SCAN": -0.38}]}, {"quantity": "the mean of the two charges' relaxation energies, in eV", "methods_and_checks": ["DFT, in supercells of 120 to 224 sites, with the screened hybrid HSE06, r²SCAN with 1/ε∞ of exact exchange (DD-r²SCAN), the middle-range hybrid HISS and plain r²SCAN. Each has its own band edges and its own curves, along the line between the two charges' minima. A small v is a vacancy. These missed their lab check: 20 in HSE06, mostly in GaN, were too large by 0.17 eV on average (53% of their mean), as an offset and not a factor, though changes within a host were good to 28%."], "members": [{"member": "N_O", "note": "HSE06's and r²SCAN's rest on an extended curve.", "HSE06": 1.34, "DD-r²SCAN": 1.41, "HISS": 1.49, "r²SCAN": 1.12}, {"member": "N_O–v_In", "note": "It lies on site 2 of In's 2 kinds (6 O at a mean 2.19 Å in the crystal). +3 is never the stable charge. Its own record has further notes. In N_O–v_In(+3), N has left its site. In N_O–v_In(+2), N has left its site. HSE06's and r²SCAN's rest on an extended curve.", "HSE06": 1.0, "DD-r²SCAN": 1.1, "HISS": 1.21, "r²SCAN": 0.57}, {"member": "N_O–N_O", "note": "HSE06's, DD-r²SCAN's, HISS's and r²SCAN's rest on an extended curve.", "HSE06": 1.28, "DD-r²SCAN": 1.39, "HISS": 1.46, "r²SCAN": 1.11}, {"member": "F_O–N_O", "note": "Its own record has further notes. r²SCAN's rests on an extended curve.", "HSE06": 1.39, "DD-r²SCAN": 1.48, "HISS": 1.57, "r²SCAN": 1.18}, {"member": "N_O–Ti_In", "note": "It lies on site 2 of In's 2 kinds (6 O at a mean 2.19 Å in the crystal). r²SCAN's rests on an extended curve.", "HSE06": 1.2, "DD-r²SCAN": 1.27, "HISS": 1.34, "r²SCAN": 1.03}, {"member": "Ga_In–N_O", "note": "It lies on site 2 of In's 2 kinds (6 O at a mean 2.19 Å in the crystal). Its own record has further notes. In Ga_In–N_O(+3), N has left its site. In Ga_In–N_O(+2), N has left its site. r²SCAN's rests on an extended curve.", "HSE06": 1.27, "DD-r²SCAN": 1.35, "HISS": 1.42, "r²SCAN": 1.09}, {"member": "Ge_In–N_O", "note": "It lies on site 2 of In's 2 kinds (6 O at a mean 2.19 Å in the crystal). Its own record has further notes. In Ge_In–N_O(+3), N has left its site. In Ge_In–N_O(+2), N has left its site.", "HSE06": 1.35, "DD-r²SCAN": 1.41, "HISS": 1.47, "r²SCAN": 1.16}, {"member": "N_O–Zr_In", "note": "It lies on site 2 of In's 2 kinds (6 O at a mean 2.19 Å in the crystal). Its own record has further notes. r²SCAN's rests on an extended curve.", "HSE06": 1.23, "DD-r²SCAN": 1.31, "HISS": 1.4, "r²SCAN": 1.01}, {"member": "Mo_In–N_O", "note": "It lies on site 2 of In's 2 kinds (6 O at a mean 2.19 Å in the crystal). +3 is never the stable charge. Its own record has further notes. HSE06's, DD-r²SCAN's and r²SCAN's rest on an extended curve.", "HSE06": 1.32, "DD-r²SCAN": 1.48, "HISS": 1.58, "r²SCAN": 1.06}, {"member": "N_O–Sn_In", "note": "It lies on site 2 of In's 2 kinds (6 O at a mean 2.19 Å in the crystal). Its own record has further notes. r²SCAN's rests on an extended curve.", "HSE06": 1.29, "DD-r²SCAN": 1.38, "HISS": 1.47, "r²SCAN": 1.11}, {"member": "Hf_In–N_O", "note": "It lies on site 2 of In's 2 kinds (6 O at a mean 2.19 Å in the crystal). Its own record has further notes. r²SCAN's rests on an extended curve.", "HSE06": 1.23, "DD-r²SCAN": 1.32, "HISS": 1.41, "r²SCAN": 1.01}, {"member": "N_O–W_In", "note": "It lies on site 2 of In's 2 kinds (6 O at a mean 2.19 Å in the crystal). +3 is never the stable charge. Its own record has further notes. HSE06's and r²SCAN's rest on an extended curve.", "HSE06": 1.31, "DD-r²SCAN": 1.42, "HISS": 1.54, "r²SCAN": 1.08}], "agreement": {"margin": 0.03, "all methods": {"on_each_member's_sign": {"agree": 12, "disagree": 0}, "on_each_pair's_order": {"agree": 37, "disagree": 6, "too_close_to_tell": 23}}, "DD-r²SCAN against HSE06": {"on_each_member's_sign": {"agree": 12, "disagree": 0}, "on_each_pair's_order": {"agree": 45, "disagree": 0, "too_close_to_tell": 21}, "mean_difference": 0.0925, "mean_absolute_difference_as_percent_of_the_mean_size": 7.3, "mean_absolute_difference_in_changes_between_members_as_percent_of_their_mean_size": 26.8}, "HISS against HSE06": {"on_each_member's_sign": {"agree": 12, "disagree": 0}, "on_each_pair's_order": {"agree": 43, "disagree": 1, "too_close_to_tell": 22}, "mean_difference": 0.179, "mean_absolute_difference_as_percent_of_the_mean_size": 14.1, "mean_absolute_difference_in_changes_between_members_as_percent_of_their_mean_size": 42.2}, "r²SCAN against HSE06": {"on_each_member's_sign": {"agree": 12, "disagree": 0}, "on_each_pair's_order": {"agree": 44, "disagree": 1, "too_close_to_tell": 21}, "mean_difference": -0.223, "mean_absolute_difference_as_percent_of_the_mean_size": 17.6, "mean_absolute_difference_in_changes_between_members_as_percent_of_their_mean_size": 61.8}}}, {"quantity": "the classical barrier to capturing an electron, in eV, where the level is in the gap and the curves give one under 2.5", "methods_and_checks": ["DFT, in supercells of 120 to 224 sites, with the screened hybrid HSE06, r²SCAN with 1/ε∞ of exact exchange (DD-r²SCAN), the middle-range hybrid HISS and plain r²SCAN. Each has its own band edges and its own curves, along the line between the two charges' minima. A small v is a vacancy. These missed their lab check: half of 16 in HSE06 were 0.12 to 2.3 eV where the measured activation energy is under 0.09, so a high one doesn't show that the real capture is slow."], "members": [{"member": "N_O", "note": "HSE06's, DD-r²SCAN's, HISS's and r²SCAN's rest on an extended curve.", "HSE06": 0.0, "DD-r²SCAN": 0.01, "HISS": 0.01, "r²SCAN": 0.0}, {"member": "N_O–v_In", "note": "It lies on site 2 of In's 2 kinds (6 O at a mean 2.19 Å in the crystal). +3 is never the stable charge. Its own record has further notes. In N_O–v_In(+3), N has left its site. In N_O–v_In(+2), N has left its site."}, {"member": "N_O–N_O", "note": "HSE06's, DD-r²SCAN's, HISS's and r²SCAN's rest on an extended curve.", "HSE06": 0.04, "DD-r²SCAN": 0.0, "HISS": 0.01, "r²SCAN": 0.03}, {"member": "F_O–N_O", "note": "Its own record has further notes. HSE06's and r²SCAN's rest on an extended curve.", "HSE06": 0.0, "DD-r²SCAN": 0.03, "HISS": 0.01, "r²SCAN": 0.0}, {"member": "N_O–Ti_In", "note": "It lies on site 2 of In's 2 kinds (6 O at a mean 2.19 Å in the crystal). r²SCAN's rests on an extended curve.", "HSE06": 0.02, "DD-r²SCAN": 0.08, "HISS": 0.06, "r²SCAN": 0.02}, {"member": "Ga_In–N_O", "note": "It lies on site 2 of In's 2 kinds (6 O at a mean 2.19 Å in the crystal). Its own record has further notes. In Ga_In–N_O(+3), N has left its site. In Ga_In–N_O(+2), N has left its site. HSE06's, DD-r²SCAN's, HISS's and r²SCAN's rest on an extended curve.", "HSE06": 0.0, "DD-r²SCAN": 0.05, "HISS": 0.04, "r²SCAN": 0.0}, {"member": "Ge_In–N_O", "note": "It lies on site 2 of In's 2 kinds (6 O at a mean 2.19 Å in the crystal). Its own record has further notes. In Ge_In–N_O(+3), N has left its site. In Ge_In–N_O(+2), N has left its site. r²SCAN's rests on an extended curve.", "HSE06": 0.02, "DD-r²SCAN": 0.0, "HISS": 0.0, "r²SCAN": 0.02}, {"member": "N_O–Zr_In", "note": "It lies on site 2 of In's 2 kinds (6 O at a mean 2.19 Å in the crystal). Its own record has further notes. r²SCAN's rests on an extended curve.", "HSE06": 0.03, "HISS": 0.07, "r²SCAN": 0.04}, {"member": "Mo_In–N_O", "note": "It lies on site 2 of In's 2 kinds (6 O at a mean 2.19 Å in the crystal). +3 is never the stable charge. Its own record has further notes."}, {"member": "N_O–Sn_In", "note": "It lies on site 2 of In's 2 kinds (6 O at a mean 2.19 Å in the crystal). Its own record has further notes. HSE06's, DD-r²SCAN's and r²SCAN's rest on an extended curve.", "HSE06": 0.0, "DD-r²SCAN": 0.03, "HISS": 0.02, "r²SCAN": 0.0}, {"member": "Hf_In–N_O", "note": "It lies on site 2 of In's 2 kinds (6 O at a mean 2.19 Å in the crystal). Its own record has further notes. r²SCAN's rests on an extended curve.", "HSE06": 0.03, "HISS": 0.07, "r²SCAN": 0.04}, {"member": "N_O–W_In", "note": "It lies on site 2 of In's 2 kinds (6 O at a mean 2.19 Å in the crystal). +3 is never the stable charge. Its own record has further notes."}]}, {"quantity": "the classical barrier to capturing a hole, in eV, where the level is in the gap and the curves give one under 2.5", "methods_and_checks": ["DFT, in supercells of 120 to 224 sites, with the screened hybrid HSE06, r²SCAN with 1/ε∞ of exact exchange (DD-r²SCAN), the middle-range hybrid HISS and plain r²SCAN. Each has its own band edges and its own curves, along the line between the two charges' minima. A small v is a vacancy. These missed their lab check: half of 16 in HSE06 were 0.12 to 2.3 eV where the measured activation energy is under 0.09, so a high one doesn't show that the real capture is slow."], "members": [{"member": "N_O", "HSE06": 0.0, "DD-r²SCAN": 0.04, "HISS": 0.02, "r²SCAN": 0.09}, {"member": "N_O–v_In", "note": "It lies on site 2 of In's 2 kinds (6 O at a mean 2.19 Å in the crystal). +3 is never the stable charge. Its own record has further notes. In N_O–v_In(+3), N has left its site. In N_O–v_In(+2), N has left its site.", "DD-r²SCAN": 0.01, "HISS": 0.03}, {"member": "N_O–N_O", "HSE06": 0.06, "r²SCAN": 0.01}, {"member": "F_O–N_O", "note": "Its own record has further notes.", "HSE06": 0.01, "DD-r²SCAN": 0.01, "HISS": 0.01}, {"member": "N_O–Ti_In", "note": "It lies on site 2 of In's 2 kinds (6 O at a mean 2.19 Å in the crystal).", "HSE06": 0.0, "DD-r²SCAN": 0.03, "HISS": 0.02}, {"member": "Ga_In–N_O", "note": "It lies on site 2 of In's 2 kinds (6 O at a mean 2.19 Å in the crystal). Its own record has further notes. In Ga_In–N_O(+3), N has left its site. In Ga_In–N_O(+2), N has left its site.", "HSE06": 0.0, "DD-r²SCAN": 0.03, "HISS": 0.01}, {"member": "Ge_In–N_O", "note": "It lies on site 2 of In's 2 kinds (6 O at a mean 2.19 Å in the crystal). Its own record has further notes. In Ge_In–N_O(+3), N has left its site. In Ge_In–N_O(+2), N has left its site.", "HSE06": 0.01, "DD-r²SCAN": 0.09, "HISS": 0.09, "r²SCAN": 0.05}, {"member": "N_O–Zr_In", "note": "It lies on site 2 of In's 2 kinds (6 O at a mean 2.19 Å in the crystal). Its own record has further notes.", "HSE06": 0.02, "DD-r²SCAN": 0.01, "HISS": 0.0}, {"member": "Mo_In–N_O", "note": "It lies on site 2 of In's 2 kinds (6 O at a mean 2.19 Å in the crystal). +3 is never the stable charge. Its own record has further notes."}, {"member": "N_O–Sn_In", "note": "It lies on site 2 of In's 2 kinds (6 O at a mean 2.19 Å in the crystal). Its own record has further notes.", "HSE06": 0.0, "DD-r²SCAN": 0.03, "HISS": 0.02}, {"member": "Hf_In–N_O", "note": "It lies on site 2 of In's 2 kinds (6 O at a mean 2.19 Å in the crystal). Its own record has further notes.", "HSE06": 0.02, "DD-r²SCAN": 0.01, "HISS": 0.0}, {"member": "N_O–W_In", "note": "It lies on site 2 of In's 2 kinds (6 O at a mean 2.19 Å in the crystal). +3 is never the stable charge. Its own record has further notes.", "DD-r²SCAN": 0.07, "HISS": 0.09}]}]}